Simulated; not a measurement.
{"formula": "RbCuPdF5", "space_group": "Imma", "property": "refractive index and optical absorption", "method": {"name": "r²SCAN by independent particles, moved to HSE06's gap, without excitons, local fields, phonons or spin–orbit coupling", "program": "dft"}, "notes": ["Optical spectrum by independent particles, in the DFT code with r²SCAN, without excitons, local fields, phonons or spin–orbit coupling. Every transition is moved up by 2.26 eV, which makes the least direct gap 2.32 eV, as in HSE06. That is also its band gap.", "The remaining notes are on the crystal's structure and ground state.", "r²SCAN can choose the wrong magnetic order, or give one to a crystal that really has none."], "caution": "Some of these results are doubtful; see the notes after them.", "structure": {"cell": {"a": 6.301, "b": 7.245, "c": 10.88}, "sites": [["Rb", "4e", 0, 0.25, 0.5807], ["Cu", "4a", 0, 0, 0], ["Pd", "4c", 0.25, 0.25, 0.25], ["F", "4e", 0, 0.25, 0.9446], ["F", "16j", 0.2444, 0.0584, 0.1208]], "relaxed_in": "r²SCAN", "starting_structure": "a calculated one from the Materials Cloud three-dimensional crystals database, as copied in the data set Massive Atomic Diversity"}, "values": {"refractive_index_at_589_nm": null, "onset_of_direct_absorption_at_1_per_μm_eV": null}, "ground_state": {"method": "r²SCAN", "program": "dft", "energy_above_hull_meV_per_atom": 16, "magnetic_order": "antiferromagnetic"}, "notes_on_the_results": {"notes": ["The unshifted direct gap is under 0.15 eV. The dipoles grow as one over that gap, and a shift doesn't shrink them, so the absorption near the edge can be far too high. So none of the figures in these notes is given as a value.", "The transition across r²SCAN's least direct gap is forbidden or nearly so: its Kane energy 2|p|²/m is under 0.01 eV. No transition at that point up to 3.0 eV higher has a mean Kane energy of 1 eV.", "Averaged over polarisations, absorption reaches 1 per μm (10⁴ cm⁻¹) at 2.32 eV, which is at the band gap of 2.32 eV, and 10 per μm at 2.42 eV. At 589 nm (2.10 eV) there is none.", "Some polarisation reaches 1 per μm at 2.32 eV, and at 2.42 eV all of them do, a spread of 0.10 eV. By axis, it is first reached at 2.32 eV along a, 2.33 eV along b and 2.42 eV along c.", "Up to 9 eV, the mean ε₂ has 5 peaks, of which the lowest in energy and the most prominent are 1.5 at 2.5 eV, 1.8 at 4.2 eV, 1.5 at 5.4 eV and 4.7 at 7.9 eV.", "With the ions held, the mean permittivity is 2.87 in the static limit, for a long-wave index of 1.69 and a birefringence of 0.010. At 589 nm the mean refractive index is 1.84 (1.97 along a, 1.77 along b and 1.77 along c), with a birefringence of 0.201. The mean index doesn't rise from 656 nm to 486, where it is 1.78 and 1.25, so it has no Abbe number.", "Sunlight (AM1.5G) offers 8.6 mA/cm² above the band gap of 2.32 eV, of which a film 500 nm thick on a mirror, with no reflection at its front, absorbs 7.6. With only the radiative loss of a perfect absorber with that gap, the film's efficiency would be 14.1%.", "The shift exceeds the gap that it corrects, so the strength of the absorption near the edge is uncertain. In a magnet one shift for all transitions is crude, and those within an ion's own shell, which colour many such crystals, are missing.", "The order of its spins splits polarisations that the given structure makes alike, so the spread of the onsets is unsure, and the birefringence may owe something to that order.", "The remaining notes are on the crystal's structure and ground state.", "Without a U, the gap in r²SCAN of a compound with moments on an open d shell can be several times too narrow."], "on_the_method": {"known_error": "Our tests don't cover a spectrum that fails its checks."}}, "run_times": {"this_property": ["HSE06 single point with band energies (32 atoms, 15 k-points, bands at 5 k-points, spin-polarised): 1.9 min on 16 vCPUs (AMD EPYC).", "r²SCAN single point with independent-particle optics, 2 runs (32 atoms, 192 k-points, spin-polarised): 99 s (1 k-point for the optics, 58 empty bands) and 2.6 h (123 empty bands) on 16 vCPUs (AMD EPYC).", "Together these used 43 vCPU-hours."]}}